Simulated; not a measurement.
{"formula": "YMoN3", "space_group": "C2/c", "property": "lattice thermal conductivity", "of": {"temperature_K": 300}, "method": {"name": "the phonons' Boltzmann equation with three-phonon, four-phonon and isotope scattering, and wave-like tunnelling between branches, on forces from r²SCAN", "program": "The DFT code, phono3py 4.13 and FourPhonon 1.3, with our own scripts for the force constants", "known_error": "In our test of r²SCAN near 300 K on 44 crystals that are bonded in three dimensions, it lay typically 13% above single crystals' measured values and 50% above polycrystals', and one in ten was off by a factor of 2."}, "notes": ["The crystal is taken as perfectly ordered, and any mixing of its elements on one kind of site, as in a solid solution, would usually lower the conductivity, and greatly if their masses differ widely.", "The conductivity is a mean over directions, for the perfect lattice as it is at 0 K, whether or not that survives to this temperature.", "The force constants were fitted to the forces in 70 randomly displaced supercells, with Born charges found by perturbation theory with r²SCAN.", "The strongest bonds set the cubic forces' share, which says little of a loosely held atom.", "The carriers' medians are weighted by the heat that each mode carries, and that of the free path needn't be the product of the other two. These medians follow whichever modes still carry the heat, so more scattering can raise them.", "The carriers' speed along a direction is only its part that way, and the figures that name no direction are of the mean.", "Branches are counted from the lowest at each wavevector.", "The phonons' mesh has 350 wavevectors, and a listed mode's share of the heat is that of all its equivalent wavevectors together. The modes nearest Γ also stand for the longer waves that the mesh misses, so their shares, and those of the lowest frequencies, depend on the mesh.", "Tunnelling between branches is in the conductivity, and is left out of the shares of the heat and of the medians.", "The grains' walls are taken to scatter every phonon. The values by axis within one grain have the bulk crystal's tunnelling.", "An element's sites are numbered in the order in which the structure lists them.", "Wavevectors q are in the reciprocal axes of the conventional cell.", "The remaining notes are on the crystal's structure and ground state.", "The gap in r²SCAN is typically 20 to 30% too narrow, by our tests."], "structure": {"cell": {"a": 10.927, "b": 9.396, "c": 6.2, "beta": 110.74}, "sites": [["Y", "4e", 0, 0.0872, 0.25], ["Y", "4e", 0, 0.6981, 0.25], ["Mo", "8f", 0.2097, 0.4078, 0.2358], ["N", "8f", 0.1107, 0.1116, 0.6523], ["N", "8f", 0.1344, 0.2415, 0.1517], ["N", "8f", 0.1417, 0.4952, 0.4529]], "relaxed_in": "r²SCAN", "starting_structure": "a calculated one from the Materials Project"}, "values": {"conductivity_W_per_m_K": 6.0, "conductivity_by_axis_W_per_m_K": {"a": 5.2, "b": 4.2, "c": 8.3}, "principal_conductivities_W_per_m_K": [4.2, 5.2, 8.6], "isotopically_pure_conductivity_W_per_m_K": 6.0, "conductivity_in_100_nm_grains_W_per_m_K": 4.3, "conductivity_by_axis_within_one_100_nm_grain_W_per_m_K": {"a": 3.8, "b": 2.9, "c": 6.2}, "frequency_below_which_heat_is_carried_in_100_nm_grains_cm-1": {"50%": 75, "90%": 194}, "percent_of_heat_by_the_lowest_three_branches_in_100_nm_grains": 60, "lattice_thermal_diffusivity_mm2_per_s": 2.9, "isochoric_heat_capacity_MJ_per_m3_K": 2.05, "heat_carriers": {"median_free_path_nm": 29, "median_speed_km_per_s": 3.0, "median_lifetime_ps": 9.1, "percent_of_heat_capacity_that_carries_half_the_heat": 1.4}, "heat_carriers_along_the_best_direction": {"median_speed_km_per_s": 2.4, "median_lifetime_ps": 8.4, "percent_of_heat_capacity_that_carries_half_the_heat": 1.1}, "heat_carriers_along_the_worst_direction": {"median_speed_km_per_s": 2.0, "median_lifetime_ps": 11, "percent_of_heat_capacity_that_carries_half_the_heat": 0.46}, "frequency_below_which_heat_is_carried_cm-1": {"50%": 60, "90%": 168}, "percent_of_heat_by_frequency_cm-1": {"0 to 25": 11, "25 to 50": 28, "50 to 75": 24, "75 to 100": 13, "100 to 125": 8, "125 to 150": 4, "150 to 175": 3, "175 to 200": 3, "200 to 225": 1, "225 to 250": 1, "over 250": 5}, "percent_of_heat_by_branch": {"1": 25, "2": 25, "3": 20, "4": 4, "5": 2, "6": 2, "7 to 60": 21}, "modes_that_carry_the_most_heat": [{"branch": 3, "at": "q = (1/5, 0, 0)", "equivalent_wavevectors": 2, "frequency_cm-1": 38, "speed_km_per_s": 6.1, "lifetime_ps": 40, "percent_of_heat": 3.4}, {"branch": 3, "at": "q = (0, 1/5, 1/7)", "equivalent_wavevectors": 4, "frequency_cm-1": 61, "speed_km_per_s": 6.2, "lifetime_ps": 14, "percent_of_heat": 2.4}, {"branch": 2, "at": "q = (0, 1/5, 0)", "equivalent_wavevectors": 2, "frequency_cm-1": 23, "speed_km_per_s": 3.2, "lifetime_ps": 80, "percent_of_heat": 2.2}, {"branch": 3, "at": "q = (0, 0, 1/7)", "equivalent_wavevectors": 2, "frequency_cm-1": 55, "speed_km_per_s": 6.7, "lifetime_ps": 15, "percent_of_heat": 1.9}, {"branch": 1, "at": "q = (1/5, 1/5, 0)", "equivalent_wavevectors": 4, "frequency_cm-1": 24, "speed_km_per_s": 2.5, "lifetime_ps": 69, "percent_of_heat": 1.8}, {"branch": 1, "at": "q = (1/5, 0, 0)", "equivalent_wavevectors": 2, "frequency_cm-1": 16, "speed_km_per_s": 3.7, "lifetime_ps": 57, "percent_of_heat": 1.8}, {"branch": 2, "at": "q = (1/5, 0, 0)", "equivalent_wavevectors": 2, "frequency_cm-1": 21, "speed_km_per_s": 3.2, "lifetime_ps": 75, "percent_of_heat": 1.8}, {"branch": 3, "at": "q = (1/5, 0, −1/7)", "equivalent_wavevectors": 2, "frequency_cm-1": 36, "speed_km_per_s": 5.9, "lifetime_ps": 18, "percent_of_heat": 1.8}], "heat_capacity_weighted_anharmonic_linewidth_percent_of_frequency": 1.9, "cubic_forces_at_classical_thermal_displacements_percent_of_harmonic": 13, "four_phonon_percent_of_heat_carrying_phonons_scattering": 5, "tunnelling_percent_of_conductivity": 6}, "ground_state": {"method": "r²SCAN", "program": "dft", "energy_above_hull_meV_per_atom": 0, "magnetic_order": "none"}, "notes_on_the_results": {"notes": ["The direction of the lowest principal value lies along b.", "The conductivity would be 5% higher without four-phonon scattering, and 2% lower in the relaxation-time approximation.", "Our own correction for the longest sound waves, which phono3py's mesh samples poorly, gives 12% of the conductivity.", "Tunnelling isn't calculated again for the mean values without four-phonon scattering, with one isotope of each element and in grains, but is held at 0.38 W/(m K).", "By the fitted force constants, the lowest optical mode at Γ is 74 cm⁻¹, with 78% of its kinetic energy on Y (76% on Y2) and 14% on Mo; and the lowest mode of the waves that double the cell, at the zone-boundary point q = (1, 0, 0), is 31 cm⁻¹, with 44% of its kinetic energy on Y (31% on Y2 and 13% on Y1), 29% on Mo and 28% on N (20% on N3). Under 40 cm⁻¹ the fit can be off by tens of cm⁻¹, and can hide a weak instability.", "A separate calculation of its harmonic spectrum, by frozen waves, found no imaginary mode at its own wavevectors."]}, "run_times": {"this_property": ["Drawing of randomly displaced supercells: 3 s on 4 vCPUs (AMD EPYC).", "r²SCAN single point, 58 runs: from 8 s (100 atoms, 2 k-points) to 30 s (100 atoms, 2×2×2 k-mesh) on 16 vCPUs (AMD EPYC), summing to 14 min.", "r²SCAN single point, 16 runs: from 18 s (80 atoms, 2 k-points) to 27 s (60 atoms, 4 k-points) on 4 vCPUs (AMD EPYC), summing to 6.4 min.", "r²SCAN DFPT permittivity and Born charges with their ground state (20 atoms, 48 k-points, further k-points of its own for the field's response): 20 s on 16 vCPUs (AMD EPYC).", "phono3py and FourPhonon, phonon Boltzmann transport with three-phonon scattering and randomly sampled four-phonon processes, after a fit of force constants to given forces (20 atoms, 350 three-phonon q-points): 7.3 min on 16 vCPUs (AMD EPYC).", "Together these used 6.3 vCPU-hours."]}}